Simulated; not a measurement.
{"step": "CH3CH(CH3)NCHCNC(CH2)CH3* → CH3CH(CH3)NCHC* + CH3C(CH2)N*", "face": "NiSi₂(111)", "about": "Part of a network of reactions for the thermal atomic layer deposition of NiSi2 on itself. The slab was cut from the crystal at rev-vdW-DF2's lattice (a = 5.437 Å), and is 10.9 Å thick, with its lowest 50% of atoms held and Si outermost. In rev-vdW-DF2 it had the lowest surface energy of 18 endings of 9 low-index faces that aren't polar, each in its smallest cell, at chemical potentials midway between those of the film's equilibria with its two neighbouring solids. In rev-vdW-DF2's tests of this slab with Cl, CO and an adatom, a finer k-mesh than the energies' moved an energy of adsorption by up to 0.02 eV (2.5%), a wider cell (where the site was the same) by 0.009 eV (1.1%), and more held layers by 0.01 eV (1.2%), where the percentages are of those energies' mean size.", "method": "Plane-wave PAW DFT in our DFT code. rev-vdW-DF2 made the structures and vibrations, from starts that learned potentials proposed, and r²SCAN+rVV10, optB88-vdW and RPBE are single points on those structures. optB88-vdW is close kin to rev-vdW-DF2, so their agreement shows little, and RPBE has no dispersion, so it binds large fragments too weakly. A star marks what is adsorbed. Each fragment is alone in its cell on a clean face, where a film that grows is crowded and rough. Energies are electronic, with no zero-point energy unless they say so. The slab is Ni48Si96, with its lowest 72 atoms held, in a cell of 1.54 nm² by 27.5 Å, with a dipole correction. Its k-mesh is 2×2 shifted for structures and 2×2 shifted for energies, which are extrapolated from a Gaussian smearing of 0.2 eV. Each energy had a search for lower electronic states. rev-vdW-DF2's also tested for a magnet, and the other methods have spin only where it found one. Wavenumbers are with the slab held still, so by the reduced mass the stretch of a bond to one of its atoms is too low, by up to about half where that atom is much the lighter. Reactants and products are each at their lowest found, and apart, from runs that aren't among those timed here. Atoms count as bonded within 1.22 times the sum of their covalent radii plus 0.1 Å, and hollows of different stacking aren't told apart.", "search": "The learned potential PET-MAD began 18 scans and 40 guesses with the bonds half made, and refined the lowest, which it also tried at 24 other places. Another learned potential climbed from 32 copies of the lowest tops. DFT tried 2 of the lowest paths, and a lower one may exist. Moves between sites and conformers are taken to be faster than the step. One calculator jumped between all these structures, which is the likely cause of any warning on its trajectory's energy.", "known_errors": ["Against 15 barriers of small molecules on Ru, Rh, Ir and NiAl, derived from measurements (three are those of functionals that match molecular beams, one of them RPBE), the mean absolute error was 0.41 eV (46% of the mean size) in rev-vdW-DF2, 0.50 (55%) in r²SCAN+rVV10, 0.35 (39%) in optB88-vdW and 0.16 (18%) in RPBE. On average rev-vdW-DF2 put the 7 from the gas 0.56 eV (77%) too low, the 5 splittings on the surface 0.29 eV (31%) too low and the 3 recombinations 0.28 eV (22%) too high. In rev-vdW-DF2, 29 differences between them of over 0.2 eV (0.87 on average) were 58% off, and 86% had the right sign. So rev-vdW-DF2 missed our pass mark (0.2 eV and 25%, with differences under 50% off and 85% right in sign). RPBE met it. Trends between faces are barely tested. No measured case had a halogen, a precursor or a large ligand, or was on Mo or a silicide.", "A random 162 steps were searched again on PET-MAD alone, about three times as hard and from another seed. In rev-vdW-DF2 its top was over 0.1 eV lower (about 14% of a typical barrier) in 24, and that much higher in 11. Only 10 of the lower ones were converged saddles that lead to the products, and those were at most 0.5 eV lower.", "As a test of the program alone, VASP made r²SCAN+rVV10 single points on the same structures for 1099 steps of smaller fragments without spin. Its barriers differed from our DFT code's by a mean 0.004 eV (0.6% of their mean size), and by at most 0.03."], "outcome": "The top is a saddle that was converged on DFT's forces, with a negative curvature along its mode. DFT relaxations from its two sides gave the structures before and after it. Those could stop at 0.05 eV/Å, so either may be a shelf and no true minimum.", "top_above_the_reactants_eV": {"rev-vdW-DF2": 1.01, "r²SCAN+rVV10": 1.08, "optB88-vdW": 0.98, "RPBE": 1.05, "range": "0.10 eV, 10% of their mean size (0.10 eV without RPBE)"}, "reaction_energy_eV": {"rev-vdW-DF2": -0.04, "r²SCAN+rVV10": 0.01, "optB88-vdW": -0.08, "RPBE": -0.1, "range": "0.11 eV, of values near zero (0.09 eV without RPBE)", "signs": "too near zero to tell"}, "rates": {"about": "By transition-state theory, at kT/h over the highest in free energy of the top and the two sides, with no tunnelling, diffusion or count of equivalent paths. Where two fragments meet, a constant is per site, and is to be multiplied by both coverages. The adsorbate's atoms vibrate harmonically on a rigid slab, with imaginary modes and those under 50 cm⁻¹ raised to that, which understates the entropy of what is loosely bound.", "°C": [200, 300, 400], "forward": {"rev-vdW-DF2_zero_point_change_to_the_top_eV": -0.07, "rev-vdW-DF2_prefactor_over_the_top_at_300_°C_per_s": "6.2e+12", "log10_rate_constant_per_s": {"rev-vdW-DF2": [2.7, 4.5, 5.8], "r²SCAN+rVV10": [1.9, 3.8, 5.2], "optB88-vdW": [3.0, 4.7, 6.0], "RPBE": [2.2, 4.1, 5.5], "range": [1.1, 0.9, 0.8], "range_without_RPBE": [1.1, 0.9, 0.8]}}, "backward": {"rev-vdW-DF2_zero_point_change_to_the_top_eV": -0.03, "rev-vdW-DF2_prefactor_over_the_top_at_300_°C_per_s": "4.2e+12", "log10_rate_constant_per_s": {"rev-vdW-DF2": [1.8, 3.7, 5.1], "r²SCAN+rVV10": [1.5, 3.5, 4.8], "optB88-vdW": [1.6, 3.6, 4.9], "RPBE": [0.6, 2.7, 4.2], "range": [1.2, 1.0, 0.9], "range_without_RPBE": [0.3, 0.2, 0.3]}}}, "in_rev-vdW-DF2": {"apart": {"CH3CH(CH3)NCHCNC(CH2)CH3*": "C to 1 Si; C to 1 Ni and 1 Si; N to 1 Si", "CH3C(CH2)N*": "C to 1 Si; N to 1 Ni and 1 Si", "CH3CH(CH3)NCHC*": "C to 1 Ni and 2 Si; N to 1 Si"}, "along_the_path": {"before": {"eV_against_the_top_on_the_structures_mesh": -0.92, "parting_N9–C10_Å": 1.46, "bonded": "C to 1 Si; N to 1 Si (×2); C to 1 Ni and 1 Si"}, "top": {"eV_against_the_top_on_the_structures_mesh": 0.0, "parting_N9–C10_Å": 1.99, "bonded": "C to 1 Si; N to 1 Si (×2); C to 1 Ni and 1 Si"}, "after": {"eV_against_the_top_on_the_structures_mesh": -0.8, "parting_N9–C10_Å": 2.99, "bonded": "C to 1 Si; N to 1 Si (×2); C to 1 Ni and 1 Si"}}, "at_the_top": {"bonds_to_the_slab_Å": {"C1–Si(s)": [1.97], "N9–Si(s)": [1.83], "C10–Si(s)": [1.86], "C10–Ni(s)": [1.99], "N13–Si(s)": [1.8]}, "own_bonds_Å": {"C1–C4": 1.49, "C4–C5": 1.51, "C4–N9": 1.3, "C10–C11": 1.41, "C11–N13": 1.34, "N13–C14": 1.48, "C14–C16": 1.53, "C14–C20": 1.53}, "bader_charge_e": -2.41, "bader_charges_e": {"C1": -0.56, "C4": 0.62, "C5": 0.02, "N9": -1.35, "C10": -0.8, "C11": 0.49, "N13": -1.4, "C14": 0.34, "C16": 0.02, "C20": 0.03}, "work_function_eV": {"clean": 4.74, "with_it": 3.83}, "d_band_centre_of_the_bonded_atoms_when_clean_eV": -2.66, "largest_move_of_a_slab_atom_Å": 0.24, "wavenumbers_cm-1": "397i 48 71 98 110 126 140 159 186 213 228 237 258 305 308 372 386 408 431 467 475 568 588 592 668 724 792 841 845 903 926 939 975 981 1053 1072 1083 1109 1155 1184 1205 1250 1286 1330 1347 1365 1377 1390 1405 1411 1416 1428 1431 1447 1451 1483 2904 2934 2938 2943 2954 2982 3005 3009 3013 3017 3019 3025 3084", "structure_Å": "C1 0.00 0.00 1.87; H2 0.80 0.32 2.55; H3 -0.81 0.74 1.89; C4 -0.43 -1.39 2.19; C5 0.46 -2.08 3.19; H6 1.50 -2.06 2.82; H7 0.44 -1.51 4.14; H8 0.16 -3.11 3.38; N9 -1.40 -2.06 1.63; C10 -0.85 -3.90 1.11; C11 -1.34 -4.84 2.03; H12 -0.94 -4.92 3.05; N13 -2.34 -5.68 1.69; C14 -2.95 -6.63 2.64; H15 -3.52 -7.33 2.00; C16 -1.91 -7.43 3.42; H17 -1.37 -6.81 4.14; H18 -2.42 -8.23 3.98; H19 -1.18 -7.90 2.74; C20 -3.94 -5.89 3.54; H21 -4.69 -5.36 2.94; H22 -4.45 -6.60 4.20; H23 -3.41 -5.15 4.17; Si(s) 0.64 0.03 0.01; Si(s) -2.44 -1.81 0.14; Ni(s) -1.55 -3.84 -0.76; Si(s) 0.72 -3.79 0.13; Si(s) -2.67 -5.74 -0.08"}}, "notes": ["Whatever has over nine atoms other than H is in a wider cell than the rest. Each energy is taken against its own cell's clean slab."], "run_times": ["a search for a fragment's poses with the learned potential PET-MAD (167 atoms): 1,857 s on 16 vCPUs (AMD EPYC).", "a search for a step's saddles with the learned potential PET-MAD (167 atoms): 984 s on 16 vCPUs (AMD EPYC).", "rev-vdW-DF2 search for a saddle and its ends in our DFT code, with the learned potential PET-MAD choosing the steps (167 atoms): 1,149 s on 16 vCPUs (AMD EPYC).", "rev-vdW-DF2 relaxation of a slab in our DFT code (144 atoms): 56 s on 16 vCPUs (AMD EPYC).", "rev-vdW-DF2 single point on a slab in our DFT code, with a search for lower electronic states, 3 runs (144 to 167 atoms): 54 to 1,442 s each on 16 vCPUs (AMD EPYC, Intel Xeon).", "r²SCAN+rVV10 single point on a slab in our DFT code, with a search for lower electronic states, 2 runs (144 to 167 atoms): 207 to 441 s each on 16 vCPUs (AMD EPYC, Intel Xeon).", "optB88-vdW single point on a slab in our DFT code, with a search for lower electronic states, 2 runs (144 to 167 atoms): 44 to 52 s each on 16 vCPUs (AMD EPYC).", "RPBE single point on a slab in our DFT code, with a search for lower electronic states, 2 runs (144 to 167 atoms): 51 to 52 s each on 16 vCPUs (AMD EPYC).", "searches for saddles and their ends with a learned potential, and not DFT (167 atoms): 26 s on one shared H100.", "rev-vdW-DF2 force constants of an adsorbate by finite differences in our DFT code, 4 runs (167 atoms): 939 to 1,158 s each on 16 vCPUs (AMD EPYC)."]}